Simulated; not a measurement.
{"formula": "Na4CdSi2Se6", "space_group": "C2", "property": "orbital make-up of the electronic states", "method": {"name": "r²SCAN, with Löwdin's projections of the states", "program": "our DFT code", "known_error": "In our tests on 61 crystals, our DFT code and VASP agreed within 0.05 eV on a centre and 1 point on a share nine times in ten, but another choice of orbitals often changes a share by 10 to 60% of itself, and typically moves a centre by 0.1 eV, or by 0.3 for an early metal's d and 0.7 for a metal's p."}, "notes": ["Our DFT code projects the states on free atoms' orbitals, made orthogonal by Löwdin's method, and our own script averages over energy, so counts and shares are approximate.", "A shell's centre is the mean energy of the middle 80% of its filled states, over all its element's atoms, and its marks are the means around their 10% and 90% points. Its count includes its share of the bonds, so a formally empty shell has one too.", "In our tests against measurement (in arXiv:1505.05245 and arXiv:2007.11150), r²SCAN put the d states of Zn and Cd 1.6 to 3.2 eV too high.", "Energies are from the valence-band top, and states are counted down to −17 eV. A shell may have gaps between its marks, so its centre is a mean and needn't be a level. Weight in a distant band can pull a mark far out, and the centre too.", "The shares of the highest filled and the lowest empty state are means over any states that are degenerate with them. Those within 0.3 eV can differ, since a flatter band nearby can outweigh that state.", "These states are calculated without spin–orbit coupling, which would split Se 4p.", "The remaining notes are on the crystal's structure and ground state.", "The gap in r²SCAN is typically 20 to 30% too narrow, by our tests."], "caution": "Some of these results are doubtful; see the notes after them.", "structure": {"cell": {"a": 7.761, "b": 11.962, "c": 7.052, "beta": 106.95}, "sites": [["Na", "2a", 0, 0, 0], ["Na", "2a", 0, 0.3117, 0], ["Na", "2a", 0, 0.6449, 0], ["Na", "2b", 0, 0.4702, 0.5], ["Cd", "2b", 0, 0.8333, 0.5], ["Si", "4c", 0.1567, 0.1521, 0.5546], ["Se", "4c", 0.2353, 0.991, 0.7372], ["Se", "4c", 0.2401, 0.8055, 0.2546], ["Se", "4c", 0.2403, 0.6588, 0.7159]], "relaxed_in": "r²SCAN", "starting_structure": "a guess, made by putting other elements into another crystal's structure, and relaxing or resizing it with learned potentials"}, "values": {"filled_shells": {"Cd 4d": {"electrons_per_atom": 10.0, "centre_eV": -7.77, "lower_mark_eV": -7.9, "upper_mark_eV": -7.6}, "Si 3p": {"electrons_per_atom": 2.4, "centre_eV": null, "lower_mark_eV": null, "upper_mark_eV": -1.5}, "Se 4p": {"electrons_per_atom": 4.9, "centre_eV": -1.74, "lower_mark_eV": -4.2, "upper_mark_eV": -0.3}}, "shares_within_0.3_eV_of_the_valence_band_top_percent": {"Se 4p": 90, "Si 3p": 5, "Cd 4d": 1, "the rest": 5}, "shares_within_0.3_eV_of_the_conduction_band_bottom_percent": {"Se 4p": 25, "Si 3p": 7, "the rest": 68}, "shares_of_the_highest_filled_state_percent": {"Se 4p": 96, "Cd 4d": 2, "Si 3p": 1, "the rest": 2}, "shares_of_the_lowest_empty_state_percent": {"Se 4p": 14, "Si 3p": 6, "the rest": 80}}, "ground_state": {"method": "r²SCAN", "program": "our DFT code", "energy_above_hull_meV_per_atom": 0, "magnetic_order": "none"}, "notes_on_the_results": {"notes": ["Part of Si 3p lies far down, among the s bands, which pull its lower mark down to −12.2 eV, and can pull its centre too, which comes out at −4.95 eV, so neither is given as a value.", "The rest of the states lies in shells that aren't named, such as most elements' outer s, or in no orbital, as between the atoms. At the conduction-band bottom it is so large that the named shells are a poor description. Most metals' empty p shells aren't projected on, so their neighbours' counts and shares take in part of that weight."]}, "run_times": {"this_property": ["Our DFT code, r²SCAN single point with density of states (13 atoms, 4×4×4 k-mesh, 9×9×9 k-mesh for the density of states): 2.0 min on 16 vCPUs (Intel Xeon)."]}}